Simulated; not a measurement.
{"formula": "BiCu3S3", "space_group": "P2_12_12_1", "property": "the gap in a hybrid made for molecules, with unscreened exchange at long range", "method": {"name": "a long-range corrected hybrid, starting from the crystal as relaxed in r²SCAN", "program": "dft", "settings": {"hybrid": "CAM-B3LYP"}, "run_in": "CAM-B3LYP", "as_run": ["The DFT code calculated the crystal as relaxed in r²SCAN, with no atom moved, in CAM-B3LYP, which has 19% exact exchange at short range and 65% at long range, with parameters fitted to molecules."], "in_general": "CAM-B3LYP (Yanai et al., 2004) and LC-ωPBE (Vydrov and Scuseria, 2006) lack a crystal's screening. Spin–orbit coupling and zero-point motion are left out. Allowing for those, in our tests CAM-B3LYP's gaps were 1 to 3 eV too wide in semiconductors and main-group oxides, and LC-ωPBE's 4 to 5, reaching 5 and 7 with partly filled d shells. CAM-B3LYP was within about 1 eV in alkali halides and alkaline-earth fluorides. The DFT code gives the levels and the moments. Our own scripts find the band edges, taking levels between the k-mesh's points from a like hybrid of shorter range.", "caveats": ["Spin–orbit coupling, which is left out, may narrow this gap. In our tests on 266 insulators with bismuth, pooled over methods from PBE and r²SCAN to hybrids and G₀W₀, it took 0.45 eV off the gap in the median, and up to 1.7."]}, "notes": ["The DFT code calculated the crystal as relaxed in r²SCAN, with no atom moved, in CAM-B3LYP, which has 19% exact exchange at short range and 65% at long range, with parameters fitted to molecules."], "structure": {"cell": {"a": 6.659, "b": 7.73, "c": 10.46}, "sites": [["Bi", "4a", 0.1232, 0.1961, 0.263], ["Cu", "4a", 0.0256, 0.5599, 0.5417], ["Cu", "4a", 0.0645, 0.1734, 0.5962], ["Cu", "4a", 0.1282, 0.3637, 0.9145], ["S", "4a", 0.0932, 0.8088, 0.4271], ["S", "4a", 0.1019, 0.8271, 0.0585], ["S", "4a", 0.118, 0.5514, 0.7491]], "relaxed_in": "r²SCAN", "starting_structure": "a measured one from the Crystallography Open Database"}, "values": {"band_gap_by_CAM-B3LYP_in_eV": 4.38}, "notes_on_the_results": {"notes": ["Band gap (CAM-B3LYP): 4.38 eV, indirect, from Γ to a point near k = (0.5, 0.12, 0.5). The least direct gap is 4.53 eV, at a point near k = (0, 0.17, 0). Spin–orbit coupling, which is left out, may narrow this gap. In our tests on 266 insulators with bismuth, pooled over methods from PBE and r²SCAN to hybrids and G₀W₀, it took 0.45 eV off the gap in the median, and up to 1.7. r²SCAN's own gap is 1.00 eV, and its least direct gap is 1.14 eV. Here k is in the reciprocal axes of the conventional cell."]}, "run_times": {"this_calculation": ["CAM-B3LYP single point (28 atoms, 36 k-points): 5.5 min on 32 vCPUs (Intel Xeon).", "The DFT code, double-range-separated hybrid single point with band energies (28 atoms, 36 k-points, bands at 9 k-points): 4.9 min on 32 vCPUs (AMD EPYC).", "Together these used 5.6 vCPU-hours."]}}